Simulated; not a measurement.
{"material": "ZrSSe on GaTe", "family": "stacked monolayers of unlike semiconductors", "design": {"first": "GaTe", "second": "ZrSSe"}, "what": "The band offsets of one monolayer on another. The barrier for an electron is the second sheet's conduction edge less the first's, and for a hole the first's valence edge less the second's. Where a sheet's two faces are of different elements, the one named last faces the other sheet. A polar sheet's free structure may be given either way up. No sheet's stability was tested. Structures are Cartesian, in Å.", "method": "Each free sheet is relaxed in r²SCAN+rVV10 within its structure type, after a rough relaxation in PBEsol. Its band edges against the vacuum are HSE06's, with r²SCAN's shift by spin–orbit coupling. A slightly strained common cell, relaxed in r²SCAN+rVV10, adds the dipole that joining makes. It stands for a twisted or incommensurate stack, on which the spacing and binding depend. The sheets' mixing of states and screening of each other are left out, as are excitons, and an alloy is one ordered cell. All is in VASP, without spin polarisation.", "check_against_measurements": {"summary": "No barrier for electrons was scored against a measurement in this family. Five between dichalcogenides of Mo, W or Pt were missed by 0.07 eV on average (Baranowski 2017, Li 2021, Catanzaro 2023, Zhao 2024, Zhang 2025). The one that was found for another sheet, from MoS₂ into BN, is converted from two measurements for holes that disagree (Xing 2020, Huberich 2026), and the calculation is 1.3 eV under their mean. The barrier for holes failed its check, mostly through doubtful measurements that it missed by up to 2.8 eV, as from WSe₂ into SnS₂ (Zribi 2019). It was 0.4 to 0.5 eV too small into BN from three dichalcogenides (Ulstrup 2019, Sushko 2020, Magorrian 2022), and 0.4 too large from MoSe₂ into PbI₂ (Xiao 2020). From WS₂ into GaS it is 0.97 eV, against 0.58 for stoichiometric GaS and 0.92 for a sulphur-poor film (Lu 2021). The least change below is a guess from those misses. No binding energy was checked.", "properties": {"barrier for electrons": {"bar": "unchecked", "least_change_taken_as_resolved": "0.6 eV"}}, "failed": {"barrier for holes": "an error in a change of 1.12 eV, against a bar of 0.35 and 1.07 for predicting no change, mostly through three doubtful measurements among nine"}}, "caution": "Some of these results are doubtful; see the notes after them.", "first": {"name": "GaTe", "formula": "GaTe", "structure_type": "like GaSe, with pairs of bonded cations", "edges_against_the_facing_vacuum_eV": {"r2SCAN": {"valence": -5.518, "conduction": -3.681}, "HSE06": {"valence": -5.756, "conduction": -3.521}, "HSE06_with_spin_orbit_shift": {"valence": -5.625, "conduction": -3.519}}, "edges_in_this_cell's_zone": ["0.13 Å⁻¹ from Γ", "M"], "gap_eV": 2.105, "least_direct_gap_eV": 2.52, "vacuum_rise_from_far_to_facing_side_eV": -0.0, "before_relaxing": {"symbols": ["Te", "Ga", "Ga", "Te"], "cell": [[4.004, 0.0, 0.0], [-2.002, 3.467566, 0.0], [0.0, 0.0, 18.819911]], "positions": [[0.0, 2.31171, 7.0], [0.0, 0.0, 8.189956], [0.0, 0.0, 10.629956], [0.0, 2.31171, 11.819911]]}, "relaxed": {"symbols": ["Te", "Ga", "Ga", "Te"], "cell": [[4.06497, 0.0, 0.0], [-2.032485, 3.520367, 0.0], [0.0, 0.0, 18.949462]], "positions": [[-0.0, 2.346911, 7.0], [-0.0, 0.0, 8.26209], [-0.0, 0.0, 10.687373], [-0.0, 2.346911, 11.949462]]}}, "second": {"name": "ZrSSe", "formula": "ZrSeS", "structure_type": "octahedra, like CdI₂", "edges_against_the_facing_vacuum_eV": {"r2SCAN": {"valence": -6.253, "conduction": -5.174}, "HSE06": {"valence": -6.505, "conduction": -5.016}, "HSE06_with_spin_orbit_shift": {"valence": -6.389, "conduction": -5.012}}, "edges_in_this_cell's_zone": ["Γ", "M"], "gap_eV": 1.376, "least_direct_gap_eV": 1.981, "vacuum_rise_from_far_to_facing_side_eV": 0.084, "before_relaxing": {"symbols": ["S", "Zr", "Se"], "cell": [[3.6751, 0.0, 0.0], [-1.83755, 3.18273, 0.0], [0.0, 0.0, 17.151943]], "positions": [[-0.0, 2.12182, 7.0], [0.0, 0.0, 8.450097], [1.83755, 1.06091, 10.151943]]}, "relaxed": {"symbols": ["S", "Zr", "Se"], "cell": [[3.73564, 0.0, 0.0], [-1.86782, 3.235159, 0.0], [0.0, 0.0, 17.006284]], "positions": [[-0.0, 2.156773, 7.0], [-0.0, 0.0, 8.38677], [1.86782, 1.078386, 10.006284]]}}, "alignment": "type II, with electrons in ZrSSe and holes in GaTe, 0.79 eV apart", "barriers_from_first_into_second_eV": {"electron": -1.314, "hole": 0.585}, "stack": {"principal_strains": [[0.0212, 0.0212], [-0.02, -0.02]], "spacing_A": 3.604, "rigid_binding_meV_per_A2": 13.22, "rise_of_second_sheet_by_the_dipole_eV": 0.179, "before_relaxing": {"symbols": ["Te", "Ga", "Ga", "Te", "Te", "Ga", "Ga", "Te", "Te", "Ga", "Ga", "Te", "Te", "Ga", "Ga", "Te", "Te", "Ga", "Ga", "Te", "Te", "Ga", "Ga", "Te", "Te", "Ga", "Ga", "Te", "S", "Zr", "Se", "S", "Zr", "Se", "S", "Zr", "Se", "S", "Zr", "Se", "S", "Zr", "Se", "S", "Zr", "Se", "S", "Zr", "Se", "S", "Zr", "Se", "S", "Zr", "Se"], "cell": [[10.983235, 0.0, 0.0], [-5.491617, 9.511761, 0.0], [0.0, 0.0, 25.384746]], "positions": [[4.707101, 0.905882, 7.0], [7.060651, 1.358823, 8.26209], [7.060651, 1.358823, 10.687373], [4.707101, 0.905882, 11.949462], [3.922584, 4.982351, 7.0], [6.276134, 5.435292, 8.26209], [6.276134, 5.435292, 10.687373], [3.922584, 4.982351, 11.949462], [0.784517, 2.264705, 7.0], [3.138067, 2.717646, 8.26209], [3.138067, 2.717646, 10.687373], [0.784517, 2.264705, 11.949462], [3.138067, 9.05882, 7.0], [0.0, 0.0, 8.26209], [0.0, 0.0, 10.687373], [3.138067, 9.05882, 11.949462], [0.0, 6.341174, 7.0], [2.35355, 6.794115, 8.26209], [2.35355, 6.794115, 10.687373], [0.0, 6.341174, 11.949462], [7.845168, 3.623528, 7.0], [-0.784517, 4.076469, 8.26209], [-0.784517, 4.076469, 10.687373], [7.845168, 3.623528, 11.949462], [-3.922584, 7.699997, 7.0], [-1.569034, 8.152938, 8.26209], [-1.569034, 8.152938, 10.687373], [-3.922584, 7.699997, 11.949462], [-1.520539, 5.454311, 18.384746], [-3.351078, 6.511174, 16.997976], [7.632156, 4.397449, 15.378462], [2.140539, 5.454311, 18.384746], [0.31, 6.511174, 16.997976], [0.31, 4.397449, 15.378462], [5.801618, 5.454311, 18.384746], [3.971078, 6.511174, 16.997976], [3.971078, 4.397449, 15.378462], [0.31, 2.283724, 18.384746], [-1.520539, 3.340587, 16.997976], [9.462695, 1.226862, 15.378462], [3.971079, 2.283724, 18.384746], [2.140539, 3.340587, 16.997976], [2.140539, 1.226862, 15.378462], [7.632157, 2.283724, 18.384746], [5.801617, 3.340587, 16.997976], [5.801617, 1.226862, 15.378462], [-3.351078, 8.624898, 18.384746], [0.31, 0.17, 16.997976], [5.801617, 7.568036, 15.378462], [0.31, 8.624898, 18.384746], [3.971078, 0.17, 16.997976], [-1.520539, 7.568036, 15.378462], [3.971079, 8.624898, 18.384746], [7.632157, 0.17, 16.997976], [2.140539, 7.568036, 15.378462]]}, "relaxed": {"symbols": ["Te", "Ga", "Ga", "Te", "Te", "Ga", "Ga", "Te", "Te", "Ga", "Ga", "Te", "Te", "Ga", "Ga", "Te", "Te", "Ga", "Ga", "Te", "Te", "Ga", "Ga", "Te", "Te", "Ga", "Ga", "Te", "S", "Zr", "Se", "S", "Zr", "Se", "S", "Zr", "Se", "S", "Zr", "Se", "S", "Zr", "Se", "S", "Zr", "Se", "S", "Zr", "Se", "S", "Zr", "Se", "S", "Zr", "Se"], "cell": [[10.983235, 0.0, 0.0], [-5.491617, 9.511761, 0.0], [0.0, 0.0, 25.573527]], "positions": [[4.705614, 0.905351, 7.005622], [7.057753, 1.354481, 8.230072], [7.054802, 1.348892, 10.662429], [4.697835, 0.903044, 11.888786], [3.923704, 4.984141, 7.008001], [6.280901, 5.434372, 8.229636], [6.286396, 5.434919, 10.661643], [3.923449, 4.992768, 11.873547], [0.783984, 2.266158, 7.007301], [3.13779, 2.719995, 8.230344], [3.1347, 2.72091, 10.663378], [0.780321, 2.26942, 11.901688], [3.138675, 9.057198, 7.006396], [0.001406, -0.000688, 8.231158], [0.000769, 0.001925, 10.667477], [3.138653, 9.055174, 11.898957], [0.000654, 6.34057, 7.0], [2.34841, 6.793256, 8.231415], [2.342454, 6.798367, 10.662198], [0.001217, 6.342431, 11.906584], [7.847307, 3.621192, 7.007654], [-0.782885, 4.081936, 8.232504], [-0.777152, 4.084382, 10.664801], [7.848368, 3.6115, 11.879904], [-3.919438, 7.700079, 7.007072], [-1.563067, 8.149358, 8.231479], [-1.561314, 8.144761, 10.661894], [-3.909436, 7.701077, 11.89165], [-1.51996, 5.456137, 18.567162], [-3.352658, 6.515577, 17.147668], [7.629252, 4.405325, 15.5107], [2.134509, 5.453068, 18.568013], [0.307848, 6.511747, 17.142918], [0.310103, 4.394933, 15.487766], [5.800133, 5.458305, 18.573527], [3.969887, 6.510992, 17.148347], [3.971746, 4.390495, 15.515], [0.307655, 2.281586, 18.568872], [-1.521779, 3.341118, 17.142816], [9.463422, 1.230838, 15.484441], [3.968007, 2.27911, 18.57116], [2.137297, 3.339701, 17.144378], [2.143652, 1.223044, 15.488154], [7.636426, 2.281212, 18.571331], [5.802283, 3.341183, 17.153064], [5.809227, 1.229614, 15.502432], [-3.353588, 8.628325, 18.568451], [0.308945, 0.171378, 17.138356], [5.792972, 7.567202, 15.497557], [0.309982, 8.623084, 18.565245], [3.971414, 0.172373, 17.144213], [-1.523458, 7.570679, 15.487946], [3.970098, 8.627002, 18.568973], [7.634038, 0.169311, 17.143005], [2.139493, 7.564299, 15.489441]]}}, "notes_on_the_results": {"warnings": ["One barrier is too near zero for this method to settle the type of alignment."]}, "run_times": ["r²SCAN+rVV10 relaxation of a free sheet in VASP, on 8×8 k-points (4 atoms): 214 s on 16 vCPUs (AMD EPYC).", "r²SCAN and HSE06 bands of a free sheet in VASP, on 12×12 k-points, 2 runs (3 to 4 atoms): 125 to 243 s each on 16 vCPUs (AMD EPYC, Intel Xeon).", "r²SCAN bands of a free sheet with spin–orbit coupling in VASP, on 24×24 k-points, 2 runs (3 to 4 atoms): 272 to 736 s each on 16 vCPUs (AMD EPYC).", "r²SCAN+rVV10 relaxation of a free sheet in VASP, on 9×9 k-points (3 atoms): 398 s on 16 vCPUs (AMD EPYC).", "r²SCAN+rVV10 search for the stack's spacing in VASP, on 2×2 k-points (55 atoms): 1,374 s on 60 vCPUs (AMD EPYC).", "r²SCAN+rVV10 relaxation of the stack in VASP, on 2×2 k-points (55 atoms): 1,364 s on 60 vCPUs (AMD EPYC).", "r²SCAN+rVV10 energy and dipole of the stack in VASP, on 2×2 k-points (55 atoms): 709 s on 60 vCPUs (AMD EPYC).", "r²SCAN+rVV10 energy and dipole of the stack's lower sheet in VASP, on 2×2 k-points (28 atoms): 250 s on 60 vCPUs (AMD EPYC).", "r²SCAN+rVV10 energy and dipole of the stack's upper sheet in VASP, on 2×2 k-points (27 atoms): 281 s on 60 vCPUs (AMD EPYC)."]}